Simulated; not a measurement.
{"material": "Ir(001) on Al₂O₃(100) (β-gallia structure)", "family": "metal films on oxides and halides", "design": {"metal": "Ir(001)", "substrate": "theta-Al2O3(100)"}, "interface": "Ir(001) on Al₂O₃(100) (β-gallia structure)", "metal_structure": "fcc", "model": "A clean film on a clean face, at 0 K. It is strained to a common cell with at least six of its atoms to a layer, and never to a smaller one or a multiple of that, even where the two lattices match, so it usually meets the face at many different sites. The work of adhesion is the work to part them, or twice the metal's surface energy if that is less. The contact angle follows from it by the Young–Dupré equation.", "method": "r²SCAN+rVV10 with PAW at 450 eV, in the DFT code. The learned potential PET-MAD searched for the face's reconstruction and the film's placing, and DFT relaxed the lowest that it found, with the ceramic's lower half held and the film's outer layers rigid. There is no dipole correction. Each material's crystal and surface energy, and an insulator's band edges, were calculated once beforehand, and aren't among this design's timed runs.", "check_against_measurements": {"summary": "The work of adhesion was compared with published wetting, mostly read at second hand (Harding 1970, Ogino 1973, Li 1992, Gladkikh 2015, and others). Nearly all is of liquid drops, whose works were divided by 0.78, the median ratio of the liquids' measured tensions to the calculated surface energies. On 46 pairs, changes were 0.73 J/m² off, against 0.84 for predicting none, but changes of substrate alone were no better than predicting none, and Fe, Co and Ni on silica came out about 1 J/m² too low. So the least change is supported only for a change of metal. A single contact angle, fitted to all pairs, does better, at 0.60. Pairs that reacted in the laboratory were left out, though some are allowed here, such as Ti on MgO. The angle was not scored, and the height and the barrier are unchecked. Three pairs that were found later, on Y₂O₃ and BaTiO₃, were missed by 0.4 to 0.6 J/m², and leave those figures nearly as they are. Only 16 of the listed crystals were compared, so the rest are unchecked, as are films of Sb, Bi and compounds.", "properties": {"work of adhesion": {"bar": "missed, with an error in a change of 0.73 J/m² where at most 0.45 was allowed, and 73% of signs right where 80% were needed", "least_change_taken_as_resolved": "0.8 J/m²"}}, "failed": {"a work of adhesion's change between two substrates": "an error in a change of 0.68 J/m², against a bar of 0.45 and 0.60 for predicting no change"}}, "work_of_adhesion_J_per_m2": 0.82, "work_to_part_J_per_m2": 0.82, "work_to_part_before_sides_relax_J_per_m2": 1.15, "work_to_part_by_PET_MAD_J_per_m2": 0.09, "given_back_as_sides_relax_J_per_m2": {"film": 0.09, "ceramic": 0.24}, "contact_angle_degrees": 140, "metal_surface_energy_J_per_m2": 3.55, "ceramic_surface_energy_mean_of_both_faces_J_per_m2": 1.01, "first_layer_above_highest_ceramic_atom_angstrom": 2.37, "first_layer_to_nearest_ceramic_atom": {"Ir–O": {"least_angstrom": 2.4, "mean_angstrom": 2.73, "film_atoms": 9, "film_atoms_near_the_least": 4, "near_means_within_angstrom": 0.35}, "Ir–Al": {"least_angstrom": 2.58, "mean_angstrom": 3.11, "film_atoms": 9, "film_atoms_near_the_least": 3, "near_means_within_angstrom": 0.35}}, "in_the_top_angstrom_of_a_cell_of_the_bare_face": "2 O and 2 Al", "area_angstrom2": 65.2, "film_principal_strains": [0.0101, -0.0244], "angle_as_laid_between_film_shortest_in_plane_bond_and_face_shortest_repeat_degrees": 44.0, "k_mesh": [3, 3, 1], "electron_barrier_with_HSE06_edges_eV": 3.24, "ceramic_HSE06_gap_on_its_mesh_eV": 6.62, "barrier_range_over_the_middle_atoms_eV": 0.28, "barrier_definition": "The bulk's HSE06 conduction edge, lined up on the electrostatic potential at the slab's middle atoms, less the slab's r²SCAN+rVV10 Fermi level. The range is the span of those atoms' line-ups. That span is between single sites of a thin, relaxed slab, and isn't the mean's error. In 173 test designs the innermost atoms alone moved the mean by at most about 0.25 eV.", "bulk_HSE06_and_r2SCAN_edges_seconds_on_16_CPUs": 48, "crystals": ["Al₂O₃ is indexed in C2/m, with a = 11.780 Å, b = 2.905 Å, c = 5.611 Å, β = 104.1°, as DFT relaxed it. It started from the Crystallography Open Database's entry 1200005, which PET-MAD relaxed first."], "structure_relaxed_by_PET_MAD": {"cell_angstrom": [[5.81, 5.611, 0.0], [-5.81, 5.611, 0.0], [0.0, 0.0, 28.816]], "elements": ["O", "O", "O", "O", "O", "O", "O", "O", "Al", "Al", "Al", "Al", "Al", "Al", "Al", "Al", "O", "O", "O", "O", "O", "O", "O", "O", "Al", "Al", "Al", "Al", "Al", "Al", "Al", "Al", "O", "O", "O", "O", "O", "O", "O", "O", "O", "O", "O", "O", "O", "O", "O", "O", "Al", "Al", "Al", "Al", "Al", "Al", "Al", "Al", "O", "O", "O", "O", "O", "O", "O", "O", "Al", "Al", "Al", "Al", "Al", "Al", "Al", "Al", "O", "O", "O", "O", "O", "O", "O", "O", "Ir", "Ir", "Ir", "Ir", "Ir", "Ir", "Ir", "Ir", "Ir", "Ir", "Ir", "Ir", "Ir", "Ir", "Ir", "Ir", "Ir", "Ir", "Ir", "Ir", "Ir", "Ir", "Ir", "Ir", "Ir", "Ir", "Ir", "Ir", "Ir", "Ir", "Ir", "Ir", "Ir", "Ir", "Ir", "Ir"], "positions_angstrom": [[-2.905, 8.298, 5.5], [0.0, 2.686, 5.5], [-0.0, 8.298, 5.5], [2.905, 8.298, 5.5], [-2.905, 5.85, 5.529], [0.0, 0.238, 5.529], [-0.0, 5.85, 5.529], [2.905, 5.85, 5.529], [-1.452, 7.078, 5.748], [1.452, 1.467, 5.748], [1.452, 7.078, 5.748], [-1.452, 1.467, 5.748], [2.905, 4.261, 6.349], [-0.0, 4.261, 6.349], [-0.0, 9.872, 6.349], [-2.905, 4.261, 6.349], [4.357, 4.24, 7.364], [1.452, 4.24, 7.364], [-4.357, 4.24, 7.364], [-1.453, 4.24, 7.364], [-1.453, 7.108, 7.562], [1.452, 1.496, 7.562], [1.452, 7.108, 7.562], [-1.453, 1.496, 7.562], [-2.905, 7.07, 8.522], [-0.0, 1.459, 8.522], [-0.0, 7.07, 8.522], [2.905, 7.07, 8.522], [4.357, 4.338, 9.262], [1.452, 4.338, 9.262], [-4.357, 4.338, 9.262], [-1.452, 4.338, 9.262], [2.905, 5.516, 9.298], [0.0, 5.516, 9.298], [0.0, 11.127, 9.298], [-2.905, 5.516, 9.298], [2.905, 2.982, 9.436], [-0.0, 2.982, 9.436], [-0.0, 8.594, 9.436], [-2.905, 2.982, 9.436], [-1.461, 9.762, 11.2], [1.44, 4.175, 11.21], [1.465, 9.768, 11.202], [-1.442, 4.181, 11.215], [-1.443, 7.234, 11.334], [1.463, 1.648, 11.324], [1.441, 7.24, 11.33], [-1.46, 1.654, 11.324], [2.913, 2.813, 11.357], [0.002, 2.823, 11.356], [-0.001, 8.421, 11.358], [-2.912, 2.817, 11.356], [-1.429, 5.694, 12.169], [-4.321, 5.696, 12.106], [1.425, 5.694, 12.151], [4.334, 5.697, 12.094], [-2.885, 5.665, 13.144], [0.004, 0.04, 13.017], [0.003, 5.672, 13.226], [2.886, 5.659, 13.104], [2.911, 2.906, 13.246], [0.003, 2.977, 13.247], [-0.002, 8.467, 13.26], [-2.911, 2.928, 13.243], [-1.455, 8.498, 14.239], [1.457, 2.892, 14.223], [1.454, 8.501, 14.234], [-1.456, 2.897, 14.217], [-2.969, 5.689, 15.021], [-0.008, 0.082, 14.841], [0.019, 5.682, 15.13], [2.966, 5.692, 14.967], [-1.499, 6.971, 15.199], [-4.413, 6.927, 15.001], [1.531, 6.967, 15.173], [4.389, 6.921, 14.959], [4.392, 4.465, 15.016], [1.536, 4.404, 15.196], [-4.414, 4.455, 15.042], [-1.5, 4.397, 15.216], [0.142, 13.079, 17.616], [2.096, 11.263, 17.651], [-1.768, 15.003, 17.501], [-1.807, 11.263, 17.59], [0.145, 9.425, 17.63], [-3.79, 13.126, 17.511], [2.012, 15.009, 17.514], [4.035, 13.136, 17.496], [0.12, 16.876, 17.718], [0.126, 14.982, 19.489], [2.086, 13.163, 19.424], [3.997, 11.259, 19.492], [-1.812, 13.141, 19.391], [0.135, 11.259, 19.538], [2.089, 9.357, 19.432], [-3.731, 11.259, 19.488], [-1.814, 9.375, 19.402], [0.128, 7.537, 19.493], [0.134, 13.13, 21.399], [2.07, 11.259, 21.399], [-1.803, 15.0, 21.399], [-1.803, 11.259, 21.399], [0.134, 9.389, 21.399], [-3.739, 13.13, 21.399], [2.07, 15.0, 21.399], [4.007, 13.13, 21.399], [0.134, 16.87, 21.399], [0.134, 15.0, 23.316], [2.07, 13.13, 23.316], [4.007, 11.259, 23.316], [-1.803, 13.13, 23.316], [0.134, 11.259, 23.316], [2.07, 9.389, 23.316], [-3.739, 11.259, 23.316], [-1.803, 9.389, 23.316], [0.134, 7.518, 23.316]]}, "structure_relaxed_by_DFT": {"cell_angstrom": [[5.81, 5.611, 0.0], [-5.81, 5.611, 0.0], [0.0, 0.0, 28.816]], "elements": ["O", "O", "O", "O", "O", "O", "O", "O", "Al", "Al", "Al", "Al", "Al", "Al", "Al", "Al", "O", "O", "O", "O", "O", "O", "O", "O", "Al", "Al", "Al", "Al", "Al", "Al", "Al", "Al", "O", "O", "O", "O", "O", "O", "O", "O", "O", "O", "O", "O", "O", "O", "O", "O", "Al", "Al", "Al", "Al", "Al", "Al", "Al", "Al", "O", "O", "O", "O", "O", "O", "O", "O", "Al", "Al", "Al", "Al", "Al", "Al", "Al", "Al", "O", "O", "O", "O", "O", "O", "O", "O", "Ir", "Ir", "Ir", "Ir", "Ir", "Ir", "Ir", "Ir", "Ir", "Ir", "Ir", "Ir", "Ir", "Ir", "Ir", "Ir", "Ir", "Ir", "Ir", "Ir", "Ir", "Ir", "Ir", "Ir", "Ir", "Ir", "Ir", "Ir", "Ir", "Ir", "Ir", "Ir", "Ir", "Ir", "Ir", "Ir"], "positions_angstrom": [[-2.905, 8.298, 5.5], [0.0, 2.686, 5.5], [0.0, 8.298, 5.5], [2.905, 8.298, 5.5], [-2.905, 5.85, 5.529], [0.0, 0.238, 5.529], [0.0, 5.85, 5.529], [2.905, 5.85, 5.529], [-1.452, 7.078, 5.748], [1.452, 1.467, 5.748], [1.452, 7.078, 5.748], [-1.452, 1.467, 5.748], [2.905, 4.261, 6.349], [-0.0, 4.261, 6.349], [-0.0, 9.872, 6.349], [-2.905, 4.261, 6.349], [4.357, 4.24, 7.364], [1.452, 4.24, 7.364], [-4.357, 4.24, 7.364], [-1.453, 4.24, 7.364], [-1.453, 7.108, 7.562], [1.452, 1.496, 7.562], [1.452, 7.108, 7.562], [-1.453, 1.496, 7.562], [-2.905, 7.07, 8.522], [-0.0, 1.459, 8.522], [-0.0, 7.07, 8.522], [2.905, 7.07, 8.522], [4.357, 4.338, 9.262], [1.452, 4.338, 9.262], [-4.357, 4.338, 9.262], [-1.452, 4.338, 9.262], [2.905, 5.516, 9.298], [0.0, 5.516, 9.298], [0.0, 11.127, 9.298], [-2.905, 5.516, 9.298], [2.905, 2.982, 9.436], [0.0, 2.982, 9.436], [0.0, 8.594, 9.436], [-2.905, 2.982, 9.436], [-1.459, 9.761, 11.19], [1.443, 4.173, 11.201], [1.465, 9.765, 11.192], [-1.442, 4.177, 11.204], [-1.442, 7.232, 11.322], [1.465, 1.646, 11.31], [1.445, 7.237, 11.319], [-1.457, 1.65, 11.308], [2.914, 2.81, 11.364], [0.003, 2.82, 11.363], [0.001, 8.417, 11.367], [-2.909, 2.813, 11.363], [-1.428, 5.693, 12.16], [-4.322, 5.696, 12.098], [1.427, 5.694, 12.146], [4.336, 5.697, 12.087], [-2.885, 5.663, 13.12], [0.005, 0.039, 13.001], [0.004, 5.671, 13.201], [2.891, 5.66, 13.088], [2.915, 2.906, 13.232], [0.005, 2.968, 13.232], [0.003, 8.47, 13.243], [-2.906, 2.921, 13.23], [-1.45, 8.5, 14.228], [1.46, 2.891, 14.213], [1.458, 8.5, 14.225], [-1.451, 2.892, 14.211], [-2.96, 5.688, 14.987], [-0.002, 0.08, 14.819], [0.016, 5.684, 15.097], [2.966, 5.69, 14.94], [-1.497, 6.965, 15.158], [-4.406, 6.922, 14.973], [1.528, 6.96, 15.137], [4.398, 6.915, 14.947], [4.4, 4.467, 14.998], [1.531, 4.412, 15.158], [-4.41, 4.458, 15.018], [-1.499, 4.405, 15.176], [0.117, 13.126, 17.576], [2.086, 11.267, 17.605], [-1.8, 15.027, 17.476], [-1.848, 11.266, 17.575], [0.118, 9.394, 17.581], [-3.789, 13.119, 17.49], [2.018, 15.022, 17.491], [4.008, 13.117, 17.476], [0.105, 16.88, 17.679], [0.111, 14.995, 19.431], [2.057, 13.155, 19.373], [3.979, 11.264, 19.425], [-1.825, 13.147, 19.356], [0.118, 11.264, 19.425], [2.06, 9.375, 19.377], [-3.751, 11.264, 19.421], [-1.827, 9.381, 19.363], [0.111, 7.537, 19.433], [0.115, 13.135, 21.346], [2.052, 11.264, 21.346], [-1.821, 15.005, 21.346], [-1.821, 11.264, 21.346], [0.115, 9.394, 21.346], [-3.758, 13.135, 21.346], [2.052, 15.005, 21.346], [3.988, 13.135, 21.346], [0.115, 16.876, 21.346], [0.115, 15.005, 23.263], [2.052, 13.135, 23.263], [3.988, 11.264, 23.263], [-1.821, 13.135, 23.263], [0.115, 11.264, 23.263], [2.052, 9.394, 23.263], [-3.758, 11.264, 23.263], [-1.821, 9.394, 23.263], [0.115, 7.523, 23.263]]}, "run_times": ["search of a film's placings with PET-MAD (116 atoms): 76 s on 16 vCPUs (AMD EPYC).", "r²SCAN+rVV10 relaxation of a slab, 5 runs (36 to 116 atoms): 27 to 385 s each on 16 vCPUs (AMD EPYC, Intel Xeon).", "r²SCAN+rVV10 levels of a slab (116 atoms): 64 s on 16 vCPUs (AMD EPYC)."]}